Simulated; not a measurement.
{"title": "C in place of As, by its depth in AlAs(110)", "sort": "surface segregation", "process": "epitaxy on AlAs from the vapour, or its doping, pretreatment or contamination", "equation": "C (deep) + As (shallow) → C (shallow) + As (deep)", "surface": "AlAs(110): unreconstructed, and the face of cleavage rather than the usual one of growth. It is clean.", "series": [{"series": "surface segregation, as the crystal changes (dopant: C; its sublattice: anion sites; face: (110); cover: none)", "what_changes": "the crystal", "here": "AlAs"}, {"series": "surface segregation, as the dopant changes (its sublattice: anion sites; crystal: AlAs; face: (110); cover: none)", "what_changes": "the dopant", "here": "C"}, {"series": "surface segregation, as the face changes (dopant: C; its sublattice: anion sites; crystal: AlAs; cover: none)", "what_changes": "the face", "here": "(110)"}], "method": {"slab": "The slab has 9 atomic layers, and was built at the bulk's r²SCAN+rVV10 lattice constants. Its lowest layer is held, as is the underside's ending of H. The top's reconstruction and cover were chosen, and weren't tested against others. The dopant was relaxed from the lattice's sites. No other form, such as an interstitial, was searched for. For this record DFT relaxed all but the 24 held atoms of the slab's 120 (Al₅₄As₅₃CH₁₂), in a periodic cell of 12.02 by 11.33 Å at 90° (1.36 nm²) that is 30 Å high.", "dft": "Plane-wave PAW DFT in our DFT code, with a cutoff of 510 eV (around which the plane waves fade out), a 2×2 mesh of k-points shifted from Γ by 0.5 and 0.5 of a step, Gaussian smearing of 0.02 eV and a dipole correction. Structures were converged on r²SCAN+rVV10's own forces, to 0.03 eV/Å unless a doubt says otherwise, by our optimiser, in which a learned potential only chooses the next point. Each energy is then a single point with a search for lower electronic states, magnetic ones included. The values in HSE06-D3(BJ), rev-vdW-DF2, RPBE and ωB97M-V are such single points on r²SCAN+rVV10's structures, and not those methods' own minima or saddles. RPBE has no dispersion term, so can put a state that dispersion binds, as it does a large adsorbed molecule, far too high.", "search": "Each slab was relaxed by DFT from the built lattice, with no search for rebuilt forms, so a lower form may exist.", "warnings": "The optimiser's points go through the program's interface for dynamics, which can warn of a trajectory's energy whenever the search jumps to an unrelated structure. A real change of electronic state at a given structure shows against its single point, and is then listed as a doubt."}, "known_errors": ["This sort of step missed our check against measurements. Against 6 measured segregation enthalpies on Si(001) and Ge(001), r²SCAN+rVV10 was off by 0.29 eV on average (53% of their mean size), and too low in 4. On the same structures the error was 0.30 eV (53%) in HSE06-D3(BJ), 0.26 eV (47%) in rev-vdW-DF2, 0.28 eV (51%) in RPBE. Of 9 differences over 0.3 eV between those cases, r²SCAN+rVV10 had the right sign in 8, and was off by 0.39 eV (72%) on average. The references are all one laboratory's, from growth that may not have reached equilibrium, and no compound was checked.", "On our structures, mostly of non-metals, VASP's single points repeated 133 of r²SCAN+rVV10's barriers to 0.008 eV on average (1% of their mean size), and 159 reaction energies to 0.012 eV (1%). A finer k-mesh moved such values by under 0.01 eV on average (under 1%), and by 0.17 eV at most.", "Segregation energies can depend more on the k-mesh than that average, where the dopant gives a carrier. A dopant can also give its carrier to the surface's own states, and its energy then needn't have levelled off by the deep reference's layer.", "Energies are electronic ones, extrapolated to no smearing, with no zero-point, thermal or entropy terms and no spin–orbit coupling. They hold for this slab and coverage, and the slab's size wasn't varied for this case."], "doubts": ["Some of these results are doubtful; see the notes after them."], "values": [{"quantity": "segregation energy to the top atomic layer", "definition": "The neutral slab's energy with the C atom there, less that with it in the sixth atomic layer, so it's negative where the shallower site is favoured. There is one C atom to 136 Å² of the face, so neither state is the dilute bulk's. A state whose carrier was spread out was also relaxed from the structure and moments of one in which it's trapped.", "eV": {"r²SCAN+rVV10": -0.05, "HSE06-D3(BJ)": -0.31, "rev-vdW-DF2": 0.32, "RPBE": 0.28}, "agreement": "The slab's 3 methods with dispersion disagree on the sign, and span 0.63 eV. RPBE, without dispersion, has the opposite sign to r²SCAN+rVV10."}, {"quantity": "segregation energy to the second atomic layer", "definition": "As for the value before, at this site.", "eV": {"r²SCAN+rVV10": -0.31, "HSE06-D3(BJ)": -0.54, "rev-vdW-DF2": -0.12, "RPBE": -0.11}, "agreement": "The slab's 3 methods with dispersion agree on the sign, and span 0.42 eV, or 135% of r²SCAN+rVV10's value. RPBE, without dispersion, has the same sign as r²SCAN+rVV10."}, {"quantity": "segregation energy to the third atomic layer", "definition": "As for the value before, at this site.", "eV": {"r²SCAN+rVV10": 0.06, "HSE06-D3(BJ)": -0.13, "rev-vdW-DF2": 0.2, "RPBE": 0.23}, "agreement": "The slab's 3 methods with dispersion disagree on the sign, and span 0.33 eV. RPBE, without dispersion, has the same sign as r²SCAN+rVV10."}, {"quantity": "segregation energy to the fourth atomic layer", "definition": "As for the value before, at this site.", "eV": {"r²SCAN+rVV10": -0.04, "HSE06-D3(BJ)": -0.06, "rev-vdW-DF2": -0.03, "RPBE": -0.03}, "agreement": "The slab's 3 methods with dispersion agree on the sign, and span 0.03 eV."}], "notes": ["HSE06-D3(BJ)'s values are less sure, since the program warned of the state “C in the fourth atomic layer” and the state “C in the sixth atomic layer” (gap may close).", "In HSE06-D3(BJ) the atoms' moments differ much from r²SCAN+rVV10's in the state “C in the sixth atomic layer”."], "states": {"about": "All of these are r²SCAN+rVV10's, unless a key names another method. An atom's number is its place in the cell, and a bonded neighbour is any atom within about 1.3 times the sum of the covalent radii, which at a saddle can be a mere contact. Atoms' moments are Hirshfeld's. A slab's gap and edges are those of the whole thin slab at its k-points, surface states and underside included, so they aren't the material's own. Those points omit Γ, so they can overstate even the slab's gap, and serve only to compare states. The dipole is the whole cell's, and is positive where its positive end is on top.", "each": [{"state": "C in the top atomic layer", "formula": "Al₅₄As₅₃CH₁₂", "forms_relaxed_by_dft": 1, "bonded_neighbours_Å": {"C4": "Al8 1.96, Al7 1.96, Al16 1.98"}, "bader_charges_e": {"C4": -2.3}, "moments_muB": {"cell": 1.0, "C4": 0.64}, "gap_eV": {"r²SCAN+rVV10": 1.2, "HSE06-D3(BJ)": 1.65}, "band_edges_from_the_vacuum_eV": {"r²SCAN+rVV10": {"highest_filled": -5.59, "lowest_empty": -4.38}, "HSE06-D3(BJ)": {"highest_filled": -5.77, "lowest_empty": -4.11}}, "dipole_e_Å": 0.14, "positions_Å": "C4 2.00 4.34 22.71; Al7 0.19 5.07 22.77; Al8 3.82 5.07 22.77; Al16 2.00 2.87 21.37"}, {"state": "C in the second atomic layer", "formula": "Al₅₄As₅₃CH₁₂", "forms_relaxed_by_dft": 1, "bonded_neighbours_Å": {"C20": "Al8 1.93, Al32 2.01, Al22 2.01, Al23 2.02"}, "bader_charges_e": {"C20": -2.94}, "moments_muB": {"cell": 1.0, "As4": 0.58}, "gap_eV": {"r²SCAN+rVV10": 0.41, "HSE06-D3(BJ)": 0.77}, "band_edges_from_the_vacuum_eV": {"r²SCAN+rVV10": {"highest_filled": -5.61, "lowest_empty": -5.21}, "HSE06-D3(BJ)": {"highest_filled": -5.76, "lowest_empty": -4.99}}, "dipole_e_Å": 0.14, "positions_Å": "Al8 4.17 5.65 22.44; C20 4.04 7.04 21.11; Al22 2.38 8.17 21.29; Al23 5.68 8.20 21.26; Al32 4.03 5.86 19.48"}, {"state": "C in the third atomic layer", "formula": "Al₅₄As₅₃CH₁₂", "forms_relaxed_by_dft": 1, "bonded_neighbours_Å": {"C28": "Al16 1.99, Al40 2.01, Al31 2.01, Al32 2.01"}, "bader_charges_e": {"C28": -2.92}, "moments_muB": {"cell": 1.0, "As4": 0.55}, "gap_eV": {"r²SCAN+rVV10": 0.32, "HSE06-D3(BJ)": 0.65}, "band_edges_from_the_vacuum_eV": {"r²SCAN+rVV10": {"highest_filled": -5.43, "lowest_empty": -5.11}, "HSE06-D3(BJ)": {"highest_filled": -5.56, "lowest_empty": -4.9}}, "dipole_e_Å": 0.31, "positions_Å": "Al16 2.00 3.01 20.79; C28 2.00 4.18 19.18; Al31 0.34 5.33 19.18; Al32 3.66 5.33 19.18; Al40 2.00 3.00 17.55"}, {"state": "C in the fourth atomic layer", "formula": "Al₅₄As₅₃CH₁₂", "forms_relaxed_by_dft": 2, "bonded_neighbours_Å": {"C44": "Al32 2.00, Al56 2.00, Al46 2.02, Al47 2.02"}, "bader_charges_e": {"C44": -2.92}, "moments_muB": {"cell": 0.43}, "gap_eV": {"r²SCAN+rVV10": 0.01, "HSE06-D3(BJ)": 0.09}, "dipole_e_Å": 0.02, "positions_Å": "Al32 4.01 5.87 18.86; C44 4.01 7.03 17.23; Al46 2.36 8.19 17.26; Al47 5.66 8.19 17.26; Al56 4.01 5.86 15.61"}, {"state": "C in the sixth atomic layer", "formula": "Al₅₄As₅₃CH₁₂", "forms_relaxed_by_dft": 2, "bonded_neighbours_Å": {"C68": "Al56 2.01, Al80 2.01, Al70 2.02, Al71 2.02"}, "bader_charges_e": {"C68": -2.92}, "gap_eV": {"r²SCAN+rVV10": 0.0, "HSE06-D3(BJ)": 0.09}, "dipole_e_Å": 0.16, "positions_Å": "Al56 4.01 5.86 14.87; C68 4.01 7.01 13.23; Al70 2.36 8.17 13.23; Al71 5.66 8.17 13.23; Al80 4.01 5.84 11.60"}]}, "notes_on_the_results": {"doubts": ["In the deep reference the dopant's carrier is spread out, while with the dopant in some shallower sites it's trapped on one other atom. Those values include that trapping, which a hybrid tends to favour."]}, "run_times": ["r²SCAN+rVV10 relaxation in our DFT code, with the learned potential PET-MAD choosing the steps, 7 runs (120 atoms): 583 to 2,667 s each on 16 vCPUs (AMD EPYC, AMD EPYC 9755, Intel Xeon, Intel Xeon 6975P-C, Intel Xeon Platinum 8259CL).", "r²SCAN+rVV10 single point in our DFT code, with a search for lower electronic states, 7 runs (120 atoms): 193 to 824 s each on 16 vCPUs (AMD EPYC, Intel Xeon).", "rev-vdW-DF2 single point in our DFT code, with a search for lower electronic states, 5 runs (120 atoms): 160 to 287 s each on 16 vCPUs (AMD EPYC, Intel Xeon).", "RPBE single point in our DFT code, with a search for lower electronic states, 5 runs (120 atoms): 176 to 396 s each on 16 vCPUs (AMD EPYC, Intel Xeon).", "HSE06-D3(BJ) single point in our DFT code, with a search for lower electronic states, 5 runs (120 atoms): 529 to 1,209 s each on 32 vCPUs (AMD EPYC, AMD EPYC 9755, Intel Xeon).", "ωB97M-V single point in our DFT code, with a search for lower electronic states (120 atoms): 5,282 s on 32 vCPUs (Intel Xeon)."]}